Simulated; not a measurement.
{"formula": "PbSbO2Cl", "space_group": "Cmcm", "property": "infrared spectrum", "method": {"name": "r²SCAN, from the harmonic vibrations at Γ and the Born charges", "program": "dft", "known_error": "In our tests of r²SCAN on 200 measured infrared and Raman lines of 41 crystals, half of the frequencies were within 1.6% and nine in ten within 7%, soft ones worst, but no intensity was compared with a measurement."}, "notes": ["By symmetry, the optical modes are 4Ag + 5B1g + 2B2g + 4B3g, seen in Raman spectra alone; 4B1u + 4B2u + 3B3u, seen in infrared spectra alone; and Au, seen in neither.", "Only a few kinds of bond are examined in naming a mode's motion, so it may also stretch others.", "The lines are at their harmonic, transverse frequencies. Stability away from Γ wasn't calculated. Intensities are areas, averaged over directions and for a mole of the formula as it's written. A relative one has the largest as 100, and is null where symmetry forbids the line. Brackets give the direction of the field that is absorbed. Only the main shares of the kinetic energy are given.", "The values leave out spin–orbit coupling.", "The remaining notes are on the crystal's structure and ground state.", "The gap in r²SCAN is typically 20 to 30% too narrow, by our tests.", "With spin–orbit coupling a gap in r²SCAN is usually too narrow, so it needn't be nearer the real one than the gap without."], "caution": "Some of these results are doubtful; see the notes after them.", "structure": {"cell": {"a": 5.632, "b": 12.356, "c": 5.457}, "sites": [["Pb", "4c", 0, 0.1178, 0.25], ["Sb", "4c", 0, 0.4215, 0.25], ["O", "8e", 0.2741, 0, 0], ["Cl", "4c", 0, 0.7569, 0.25]], "relaxed_in": "r²SCAN", "starting_structure": "a measured one from the Crystallography Open Database"}, "values": {"infrared_active_lines": 11, "strongest_line_cm-1": 323, "its_intensity_km_per_mol": 1096, "total_intensity_km_per_mol": 3575, "highest_polar_longitudinal_frequency_cm-1": 603, "lines": [{"frequency_cm-1": 58, "symmetry": "B1g", "relative_intensity": null, "raman_active": true, "kinetic_energy": "Pb 96%"}, {"frequency_cm-1": 66, "symmetry": "B3g", "relative_intensity": null, "raman_active": true, "kinetic_energy": "Pb 95%"}, {"frequency_cm-1": 73, "symmetry": "B1u (∥ c)", "relative_intensity": 7, "raman_active": false, "kinetic_energy": "Pb 47%, Sb 39%"}, {"frequency_cm-1": 79, "symmetry": "B2u (∥ b)", "relative_intensity": 18, "raman_active": false, "kinetic_energy": "Cl 57%, Pb 33%"}, {"frequency_cm-1": 85, "symmetry": "Ag", "relative_intensity": null, "raman_active": true, "kinetic_energy": "Pb 85%"}, {"frequency_cm-1": 89, "symmetry": "B3u (∥ a)", "relative_intensity": 25, "raman_active": false, "kinetic_energy": "Cl 70%, Pb 26%"}, {"frequency_cm-1": 99, "symmetry": "B1g", "relative_intensity": null, "raman_active": true, "kinetic_energy": "Cl 53%, Sb 34%"}, {"frequency_cm-1": 110, "symmetry": "Ag", "relative_intensity": null, "raman_active": true, "kinetic_energy": "Cl 91%"}, {"frequency_cm-1": 119, "symmetry": "B1u (∥ c)", "relative_intensity": 22, "raman_active": false, "kinetic_energy": "Cl 79%, Sb 18%"}, {"frequency_cm-1": 122, "symmetry": "B1g", "relative_intensity": null, "raman_active": true, "kinetic_energy": "Sb 59%, Cl 40%"}, {"frequency_cm-1": 124, "symmetry": "B2u (∥ b)", "relative_intensity": 2, "raman_active": false, "kinetic_energy": "Sb 52%, Cl 31%"}, {"frequency_cm-1": 136, "symmetry": "B3g", "relative_intensity": null, "raman_active": true, "kinetic_energy": "Cl 99%"}, {"frequency_cm-1": 136, "symmetry": "B3u (∥ a)", "relative_intensity": 2, "raman_active": false, "kinetic_energy": "Sb 42%, Pb 21%, Cl 21%"}, {"frequency_cm-1": 150, "symmetry": "B2g", "relative_intensity": null, "raman_active": true, "kinetic_energy": "O 100%"}, {"frequency_cm-1": 211, "symmetry": "B1u (∥ c)", "relative_intensity": 13, "raman_active": false, "kinetic_energy": "O 92%"}, {"frequency_cm-1": 216, "symmetry": "Ag", "relative_intensity": null, "raman_active": true, "kinetic_energy": "Sb 93%"}, {"frequency_cm-1": 229, "symmetry": "B3g", "relative_intensity": null, "raman_active": true, "kinetic_energy": "Sb 94%"}, {"frequency_cm-1": 248, "symmetry": "B1g", "relative_intensity": null, "raman_active": true, "kinetic_energy": "O 90%"}, {"frequency_cm-1": 290, "symmetry": "Au", "relative_intensity": null, "raman_active": false, "kinetic_energy": "O 100%", "motion": "stretches Sb–O"}, {"frequency_cm-1": 323, "symmetry": "B1u (∥ c)", "relative_intensity": 100, "raman_active": false, "kinetic_energy": "O 89%", "motion": "stretches Sb–O"}, {"frequency_cm-1": 359, "symmetry": "B3u (∥ a)", "relative_intensity": 86, "raman_active": false, "kinetic_energy": "O 73%, Sb 26%", "motion": "stretches Sb–O"}, {"frequency_cm-1": 408, "symmetry": "B2u (∥ b)", "relative_intensity": 35, "raman_active": false, "kinetic_energy": "O 91%"}, {"frequency_cm-1": 416, "symmetry": "B2g", "relative_intensity": null, "raman_active": true, "kinetic_energy": "O 100%", "motion": "stretches Sb–O"}, {"frequency_cm-1": 463, "symmetry": "B1g", "relative_intensity": null, "raman_active": true, "kinetic_energy": "O 99%", "motion": "stretches Sb–O"}, {"frequency_cm-1": 497, "symmetry": "B3g", "relative_intensity": null, "raman_active": true, "kinetic_energy": "O 99%", "motion": "stretches Sb–O"}, {"frequency_cm-1": 547, "symmetry": "Ag", "relative_intensity": null, "raman_active": true, "kinetic_energy": "O 99%", "motion": "stretches Sb–O"}, {"frequency_cm-1": 579, "symmetry": "B2u (∥ b)", "relative_intensity": 17, "raman_active": false, "kinetic_energy": "O 95%", "motion": "stretches Sb–O"}]}, "ground_state": {"method": "r²SCAN", "program": "dft", "energy_above_hull_meV_per_atom": 0, "magnetic_order": "none"}, "notes_on_the_results": {"notes": ["The second strongest line, at 359 cm⁻¹, is 86% as strong as the strongest, so a small error could make them change places.", "The Born charges, as means over directions and each element's atoms, are 3.59 for Pb, 3.70 for Sb, −2.69 for O and −1.91 for Cl. A line's dipole needn't follow from the mean Born charges, since their principal values run from 2.74 to 4.68 for Sb and from −3.21 to −2.05 for O."]}, "run_times": {"this_property": ["r²SCAN DFPT Γ-point phonons, permittivity and Born charges with their ground state (10 atoms, 96 k-points, further k-points of its own for the field's response): 23 s on 16 vCPUs (AMD EPYC)."]}}